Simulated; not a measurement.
{"formula": "Cr5Rh6As", "space_group": "Immm", "property": "altermagnetism and spin splitting", "method": {"name": "r²SCAN", "program": "dft", "known_error": "Its classing of a given order agreed with a second analysis for all 137 antiferromagnets in our tests, so it is as sure as the calculated order and structure."}, "notes": ["The remaining notes are on the crystal's structure and ground state.", "r²SCAN can give a metal moments that are too large, or that the real one lacks, and can choose the wrong order.", "r²SCAN's large moments on Cr made several metals' volumes over 5% too large in our tests."], "structure": {"cell": {"a": 3.98, "b": 6.979, "c": 11.81}, "sites": [["Cr", "2a", 0, 0, 0], ["Cr", "4i", 0, 0, 0.3114], ["Cr", "4j", 0.5, 0, 0.1512], ["Rh", "4h", 0, 0.2188, 0.5], ["Rh", "8l", 0, 0.2674, 0.1669], ["As", "2d", 0.5, 0, 0.5]], "relaxed_in": "r²SCAN", "starting_structure": "a calculated one from the Alexandria database"}, "values": {"is_altermagnet": false, "largest_spin_moment_within_a_sphere_μB": 2.94}, "ground_state": {"method": "r²SCAN", "program": "dft", "energy_above_hull_meV_per_atom": 0, "magnetic_order": "antiferromagnetic"}, "notes_on_the_results": {"notes": ["In the calculated order, spins are opposed in all of the Cr1–Cr3 pairs at 2.67 Å and in all of the Cr2–Cr3 pairs at 2.75 Å. An element's sites are numbered as they come in the structure. The real crystal's pattern can be another.", "It isn't an altermagnet, since a translation takes one spin's atoms to the other's, which makes the two spins' bands the same at every k-point. None of the orders that were searched is one."]}}